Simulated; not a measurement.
{"what": "Modifying a surface, as before an etch: added F, on bare ZrN(100)", "coverage": "12 F atoms in the cell, which is 14.3 per nm², or 3/2 for each (1×1) cell of the unreconstructed face", "series": "The coverage changes, through 1, 2, 4, 6, 8, 12, 16 and 24 in the cell.", "method": "Plane-wave PAW DFT in our DFT code, with a smooth cutoff centred on 570 eV, a shifted 4×4 mesh, a dipole correction, and Gaussian smearing of 0.2 eV, extrapolated to zero. Slabs and gases were relaxed in r²SCAN+rVV10. RPBE and rev-vdW-DF2 are single points on the r²SCAN+rVV10 structures and lattice, and of those only rev-vdW-DF2 has dispersion. The cell keeps the untreated lattice, so a modified layer can be strained. Energies have no zero-point, thermal or spin–orbit terms, and none is a barrier. Each slab's energy had a search for lower electronic states, spin-polarised ones included. Each gas is the lowest of a few shapes, in each functional's own lowest spin, which needn't be the measured ground state.", "starting_surface": "Zr₃₂N₃₂, over 83.8 Å². The slab was cut from the bulk crystal, with 4 atomic layers. The lowest 2 are held at the bulk's places.", "search": "Basin hopping with short anneals, on the learned potentials PET-MAD-XS and PET-MAD-S (1.6), which have no spin, tried 14,190 structures, with the added atoms on the surface, in its bonds and beneath it. From the lowest, 400 more were tried on another learned potential. The lowest structures on like materials and with other added elements were also tried here, first on a learned potential. The surface's own atoms could move, but none was added or lost. A structure didn't count if a molecule had come off, if two like added atoms had bonded, if one lay among the held atoms, or if it stood over 6 Å above the starting top. DFT calculated 19 of them and relaxed 7, with PET-MAD-S choosing the optimiser's steps. DFT ranked them without spin, apart from the few that had a search for lower states, and then tried 17 of the others again with spin. The lowest in this cell needn't be the real surface's form, nor one that it can reach.", "known_errors": "This surface's values haven't been checked against measurements. On elemental metals, r²SCAN+rVV10 overbound 14 measured adatoms by a mean 12% of their bonds (0.41 eV), and RPBE erred by 5%. Against nine measured enthalpies of reactions among main-group gases, the bare electronic energies were off by a mean 2% (0.16 eV) in r²SCAN+rVV10, 8% in RPBE, 5% in rev-vdW-DF2 and 2% in HSE06. Against four of tungsten's fluorides, which also lack spin–orbit coupling, r²SCAN+rVV10 overbound by a mean 7% (0.9 eV). Removal energies haven't been checked against measurements, and aren't etch rates. They can jump by several eV between coverages, with how well the hole heals. Of about 1,600 whose remaining atoms another calculation also reached, a fifth were over 10% lower with the rest in its lowest known form. RPBE's removal energies can be far below the others'. In one test each on Si, TiN and HfO₂, relaxing the slabs in RPBE at its own volume raised them by 1, 5 and 19% (up to 0.65 eV), which closed under a fifth of that difference. A second search, twice as hard and from another seed, ended over 0.05 eV a cell above or below the first in 3 of 78 plain overlayers, and in 33 of 76 rebuilt layers. Those 33 differed by a median 3% of the mean reaction energy (0.04 eV), and four by over 10%. On the same structures and one k-point, VASP differed from our DFT code by a mean 0.7% in both 173 reaction energies (0.01 eV) and 100 removal energies (0.03 eV). Lower structures can still have been missed. A rebuilt layer's shift of levels depends on the structure that its search ended in, which all the methods share. In 76 such layers a second search moved it by a mean 22% (0.24 eV) in r²SCAN+rVV10, and by up to 2 eV, with a change of sign. It moved 78 plain overlayers' shifts by a mean 4%, and seven of those by 0.05 to 0.5 eV.", "doubts": ["Some of these results are doubtful; see the notes after them."], "lowest_structure_in_r²SCAN+rVV10": "Back bonds broken in the cell: 9. Added atoms that lie beneath a neighbour: 1. Atoms other than H, N, O, S and halogens that lie over 1.2 Å from the starting places that they best match: 2 Zr (up to 3.0 Å; 1 lifted by over 1.5 Å, and at most 2.6).", "reaction_energies_eV (negative is downhill)": [{"reaction": "1/2 F₂(g) → F(surface)", "mean_from_the_starting_surface": {"r²SCAN+rVV10": -4.77, "RPBE": -4.12, "rev-vdW-DF2": -4.38}, "methods_on_its_sign": "they agree", "mean_from_8_to_12_in_the_cell": {"r²SCAN+rVV10": -4.4, "RPBE": -3.59, "rev-vdW-DF2": -3.96}}, {"reaction": "F(g) → F(surface)", "mean_from_the_starting_surface": {"r²SCAN+rVV10": -5.63, "RPBE": -5.1, "rev-vdW-DF2": -5.56}, "methods_on_its_sign": "they agree"}, {"reaction": "HF(g) → F(surface) + 1/2 H₂(g)", "mean_from_the_starting_surface": {"r²SCAN+rVV10": -1.95, "RPBE": -1.43, "rev-vdW-DF2": -1.67}, "methods_on_its_sign": "they agree"}], "taking_off_an_atom": {"about": "The energy to take one atom of the surface into the gas, alone or with ligands from within 5 Å. PET-MAD-S ranked up to 12 unlike atoms that have enough within that reach, mostly with only their own and the nearest others, and DFT relaxed what the easiest of those left behind. That had no further search, so each value is an upper bound on its reaction's energy in this cell. A lone atom was taken from a modified site. Bonds and moves are net changes, since a like atom can drop into the hole. Only these products were tried.", "from_this_surface": [{"leaves_as": "ZrF(g)", "its_unpaired_electrons_in_r²SCAN+rVV10": 3, "energy_eV": {"r²SCAN+rVV10": 8.04, "RPBE": 7.14, "rev-vdW-DF2": 8.37}, "methods_on_the_sign": "they agree", "bonds_cut": {"Zr–F": 5, "Zr–N": 1}, "net_bonds_gained_by_the_rest": {"Zr–F": 6, "Zr–N": -3}, "its_ligands": "It had 1 of its 1 ligand already.", "atoms_tried": 8, "largest_move_of_the_rest_Å": 1.43}, {"leaves_as": "ZrF₄(g)", "its_unpaired_electrons_in_r²SCAN+rVV10": 0, "energy_eV": {"r²SCAN+rVV10": 3.83, "RPBE": 0.77, "rev-vdW-DF2": 2.95}, "methods_on_the_sign": "they agree", "bonds_cut": {"Zr–F": 8, "Zr–N": 5}, "net_bonds_gained_by_the_rest": {"Zr–N": 4, "Zr–F": -2}, "its_ligands": "It had 1 of its 4 ligands, but by the net change it left 1 of those behind, and took 4 from other atoms.", "atoms_tried": 8, "largest_move_of_the_rest_Å": 1.87}, {"leaves_as": "NF₃(g)", "its_unpaired_electrons_in_r²SCAN+rVV10": 0, "energy_eV": {"r²SCAN+rVV10": 13.35, "RPBE": 10.42, "rev-vdW-DF2": 11.66}, "methods_on_the_sign": "they agree", "bonds_cut": {"Zr–N": 4, "Zr–F": 6}, "net_bonds_gained_by_the_rest": {"Zr–F": 1, "Zr–N": 5}, "its_ligands": "It had none of its 3 ligands, and took 3 from other atoms.", "atoms_tried": 8, "largest_move_of_the_rest_Å": 2.75, "doubts": ["Some of these results are doubtful; see the notes after them."], "notes_on_the_results": {"doubts": ["In RPBE the program warned of: density in vacuum."]}}], "from_the_starting_surface": [{"leaves_as": "Zr(g)", "its_unpaired_electrons_in_r²SCAN+rVV10": 4, "energy_eV": {"r²SCAN+rVV10": 8.88, "RPBE": 8.31, "rev-vdW-DF2": 9.48}, "methods_on_the_sign": "they agree", "bonds_cut": {"Zr–N": 5}, "atoms_tried": 1, "largest_move_of_the_rest_Å": 0.18}]}, "the_modified_layer": {"about": "All in r²SCAN+rVV10, as means over each group. For the surface's own atoms, two numbers are the values before and after the modification. Bonds are judged by distance. A back bond joins two of the starting surface's atoms, other than H and terminal groups, and counts as broken once it's 25% longer or another atom has gone into it. ICOHP (more negative for a stronger covalent bond, and not a bond energy) and the bond order ICOBI come from our DFT code's own, still provisional projection, and compare only between bonds of the same elements. Bader's charges are left out where their basins are in doubt. Löwdin's depend on the projection, and show only trends.", "added_atoms": [{"atoms": "8 F, bonded to 2 Zr", "height_over_those_Å": 1.06, "Bader_charge_e": -0.73, "Löwdin_charge_e": -0.43, "F–Zr": {"length_Å": 2.115, "range_Å": [2.04, 2.26], "ICOHP_eV": -3.79, "ICOBI": 0.42}}, {"atoms": "3 F, bonded to 1 Zr", "height_over_those_Å": 1.76, "Bader_charge_e": -0.66, "Löwdin_charge_e": -0.39, "F–Zr": {"length_Å": 1.892, "ICOHP_eV": -7.05, "ICOBI": 0.91}}, {"atoms": "1 F, bonded to 2 Zr, with at least one of those over 0.6 Å above it", "height_over_those_Å": -0.46, "Bader_charge_e": -0.78, "Löwdin_charge_e": -0.46, "F–Zr": {"length_Å": 2.14, "ICOHP_eV": -3.42, "ICOBI": 0.38}}], "lowest_and_highest_added_atom_over_the_starting_top_Å": [1.3, 4.24], "mean_distance_to_the_nearest_like_added_atom_Å": {"F": 2.61}, "the_surface's_atoms": [{"atoms": "3 Zr, bonded to 1 F of the added atoms", "rise_Å": 0.21, "Bader_charge_e": [1.99, 2.42], "change_of_Löwdin_charge_e": 0.38, "back_bonds_an_atom": {"before": 5.0, "kept": 5.0}, "kept_back_bonds": {"to": "N", "length_Å": [2.268, 2.274], "ICOHP_eV": [-3.69, -3.73], "ICOBI": [0.581, 0.566]}}, {"atoms": "1 Zr, bonded to 2 F of the added atoms", "rise_Å": 0.42, "Bader_charge_e": [2.0, 2.52], "change_of_Löwdin_charge_e": 0.52, "back_bonds_an_atom": {"before": 5.0, "kept": 5.0}, "kept_back_bonds": {"to": "N", "length_Å": [2.267, 2.362], "ICOHP_eV": [-3.69, -3.09], "ICOBI": [0.582, 0.471]}}, {"atoms": "2 Zr, bonded to 3 F of the added atoms", "rise_Å": 0.69, "Bader_charge_e": [1.99, 2.56], "change_of_Löwdin_charge_e": 0.57, "back_bonds_an_atom": {"before": 5.0, "kept": 4.0, "broken": 1.0}, "kept_back_bonds": {"to": "N", "length_Å": [2.293, 2.357], "ICOHP_eV": [-3.58, -3.27], "ICOBI": [0.555, 0.502]}}, {"atoms": "1 Zr, bonded to 4 F of the added atoms", "rise_Å": 1.26, "Bader_charge_e": [2.0, 2.67], "change_of_Löwdin_charge_e": 0.73, "back_bonds_an_atom": {"before": 5.0, "kept": 2.0, "broken": 3.0}, "kept_back_bonds": {"to": "N", "length_Å": [2.293, 2.135], "ICOHP_eV": [-3.58, -5.04], "ICOBI": [0.556, 0.781]}}, {"atoms": "1 lifted Zr, bonded to 6 F of the added atoms", "rise_Å": 2.56, "Bader_charge_e": [1.99, 2.81], "change_of_Löwdin_charge_e": 0.9, "back_bonds_an_atom": {"before": 5.0, "kept": 1.0, "broken": 4.0}, "kept_back_bonds": {"to": "N", "length_Å": [2.291, 2.579], "ICOHP_eV": [-3.59, -1.88], "ICOBI": [0.556, 0.297]}}], "broken_back_bonds_in_the_cell": 9}, "levels_eV": {"work_function_before_and_after": {"r²SCAN+rVV10": [2.29, 5.92], "RPBE": [2.13, 5.71], "rev-vdW-DF2": [2.72, 6.09]}, "its_change": {"r²SCAN+rVV10": 3.63, "RPBE": 3.59, "rev-vdW-DF2": 3.36}}, "other_structures": {"others_that_r²SCAN+rVV10_relaxed_to_within_0.01_to_0.2_eV_a_cell": 2, "some_with_other_sites_or_bonds (which needn't be the next lowest)": [{"r²SCAN+rVV10_energy_above_this_one_eV_a_cell": 0.47, "added_atoms": "5 F bonded to 1 Zr; 4 F bonded to 2 Zr, with at least one of those over 0.6 Å above it; 3 F bonded to 2 Zr. Broken bonds of the surface's own: 10."}]}, "structure": {"about": "Relaxed in r²SCAN+rVV10, in Cartesian Å, and without its 32 deepest atoms.", "cell": [[9.154, 0.0, 0.0], [0.0, 9.154, 0.0], [0.0, 0.0, 26.0]], "added": ["F 2.62 5.21 13.16", "F 1.01 6.93 11.73", "F 2.35 3.15 11.28", "F 7.06 6.07 11.06", "F 6.84 2.22 11.01", "F 0.31 4.63 10.98", "F 4.27 4.94 10.95", "F 5.47 8.21 10.79", "F 1.02 0.96 10.77", "F 3.59 0.93 10.72", "F 8.21 8.49 10.66", "F 2.75 6.98 10.22"], "others": ["Zr 2.25 5.23 11.33", "Zr 0.98 8.17 10.03", "Zr 6.93 7.16 9.50", "Zr 2.22 2.15 9.42", "Zr 4.50 9.04 9.19", "Zr 6.93 2.18 9.12", "Zr 4.68 4.62 8.92", "Zr 9.08 4.58 8.91", "N 2.28 4.38 8.89", "N 9.05 6.82 8.81", "N 4.59 2.35 8.77", "N 6.87 4.46 8.76", "N 9.13 2.47 8.75", "N 2.32 0.07 8.71", "N 6.59 0.11 8.68", "N 4.93 6.81 8.68", "Zr 2.29 4.60 6.73", "N 4.57 4.58 6.68", "Zr 0.01 6.93 6.68", "N 0.01 4.60 6.67", "Zr 2.26 9.13 6.66", "Zr 0.03 2.24 6.65", "Zr 4.58 6.88 6.65", "Zr 4.54 2.26 6.64", "Zr 6.87 9.15 6.64", "N 4.54 9.14 6.64", "N 2.28 2.29 6.62", "N 6.87 2.28 6.61", "Zr 6.88 4.58 6.57", "N 6.91 6.89 6.53", "N 2.29 6.85 6.52", "N 9.14 0.00 6.52"]}, "notes_on_the_results": {"doubts": ["In r²SCAN+rVV10 the work function of the slab's held back has moved by -0.25 eV (9%), so the slab is thin for this layer."]}, "run_times": ["r²SCAN+rVV10 relaxation of the starting surface in our DFT code, with other functionals' single points (64 atoms): 1,320 s on 16 vCPUs (AMD EPYC).", "r²SCAN+rVV10 relaxations of a gas in our DFT code, with other functionals' single points, 8 runs (1 to 5 atoms): 29 to 2,226 s each on 8 vCPUs (AMD EPYC, Intel Xeon).", "relaxations with the treatment undone, on the learned potential PET-MAD-S (1.6): 21 s on 32 vCPUs (AMD EPYC 9755).", "r²SCAN+rVV10 relaxations of the surfaces that products leave behind, in our DFT code, with other functionals' single points, 2 runs (63 to 72 atoms): 654 to 3,269 s each on 32 vCPUs (Intel Xeon, Intel Xeon 6975P-C).", "basin hopping on the learned potentials PET-MAD-XS and PET-MAD-S (1.6), 2 runs (76 atoms): 1,177 to 1,198 s each on 16 vCPUs (Intel Xeon).", "random changes to structures, with no calculation, 2 runs: 5 to 10 s each on 4 vCPUs (Intel Xeon).", "relaxations with a learned potential, and not DFT, 4 runs (76 atoms): 1 to 22 s each on one shared H100.", "r²SCAN+rVV10 relaxations of a coverage's candidates in our DFT code, with other functionals' single points, 2 runs (76 atoms): 2,734 to 3,045 s each on 32 vCPUs (AMD EPYC, AMD EPYC 9755).", "a look for atoms to remove, on the learned potential PET-MAD-S (1.6): 48 s on 32 vCPUs (AMD EPYC 9755)."]}